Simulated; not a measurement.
{"formula": "Ho6CoBi2", "space_group": "P-62m", "property": "electric field gradients and quadrupole couplings", "method": {"name": "r²SCAN+rVV10", "program": "our DFT code", "known_error": "In our tests on 74 crystals, none a known magnet or with a U, 83 quadrupole couplings lay typically 10% from the measured ones, but small ones can be far off, and in four salts with nearly degenerate d orbitals Fe's Mössbauer splittings were mostly 1.6 to 3 times too large."}, "notes": ["The gradients are for atoms at rest. Vzz is the tensor's principal value of largest size. A coupling is the size of eQVzz/h, for the isotope's tabulated quadrupole moment Q (Stone, IAEA, INDC(NDS)-0833, 2021, and for Bi arXiv:2503.19488). A site's number counts its element's sites in the structure's order. The gradients are calculated with harder PAW data than usual, which can change the gradients at elements other than Bi by about a tenth.", "Spin–orbit coupling is left out, which can move the gradients at and beside Bi. In our tests it moved some heavy elements' by next to nothing, and Bi's in Bi₂Se₃ by over half.", "The gradients are those of the magnetic state, whose order, uneven filling of the orbitals or slight distortion can give a site a gradient or an asymmetry that the structure's symmetry forbids. Where it makes a site's atoms differ, the largest is given. An NQR line leaves out the hyperfine field of that order, which would split it.", "In our tests on five metals of lanthanides with 4f in the core, each relaxed in both codes, our DFT code's and VASP's gradients at atoms other than the lanthanide and Pt differed by up to a quarter, and small ones and their asymmetries by more.", "Any hyperfine field from the 4f moments of Ho is left out.", "The remaining notes are on the crystal's structure and ground state.", "Ho is calculated as trivalent, with its 4f electrons held in the core, so their moment and levels are left out. Its PAW file is pslibrary's, regenerated with an added f projector that was set by agreement with VASP.", "r²SCAN puts the magnetic metals Cr, Fe and Co too low in energy beside many of their compounds, so one that has been made can seem unstable, most of all where that element is among its competing phases.", "The ground state's values with spin–orbit coupling are our DFT code's without it, plus the changes that VASP finds in r²SCAN, since our DFT code can't add it with our PAW files that hold 4f electrons in the core.", "r²SCAN+rVV10 can give a metal moments that are too large, or that the real one lacks, and can choose the wrong order."], "caution": "Some of these results are doubtful; see the notes after them.", "structure": {"cell": {"a": 8.237, "c": 4.09}, "sites": [["Ho", "3f", 0.3938, 0, 0], ["Ho", "3g", 0.7653, 0, 0.5], ["Co", "1a", 0, 0, 0], ["Bi", "2d", "1/3", "2/3", 0.5]], "relaxed_in": "r²SCAN+rVV10", "starting_structure": "a calculated one from the Materials Project"}, "values": {"sites": {"Ho1": {"Vzz_1e21_V_per_m2": null}, "Ho2": {"Vzz_1e21_V_per_m2": null}, "Co": {"Vzz_1e21_V_per_m2": 3.48, "asymmetry": 0.0, "isotope": "59Co", "quadrupole_coupling_size_MHz": 35.3, "highest_NQR_line_MHz": 7.57}, "Bi": {"Vzz_1e21_V_per_m2": -5.47, "asymmetry": 0.0, "Vzz_axis": "along c", "isotope": "209Bi", "quadrupole_coupling_size_MHz": 55.8, "highest_NQR_line_MHz": 9.3}}}, "ground_state": {"method": "r²SCAN+rVV10", "program": "our DFT code", "energy_above_hull_meV_per_atom": 16, "magnetic_order_without_4f_moments": "ferromagnetic"}, "notes_on_the_results": {"notes": ["In 10²¹ V/m², Vzz comes out as −5.44 (asymmetry 0.97) at Ho1 and −7.39 (asymmetry 0.39) at Ho2. That isn't given as a value, since the 4f electrons are frozen as a round shell, which leaves out their own gradient.", "By Löwdin's projections, Bi's p orbital along the axis of Vzz holds 1.29 electrons, and the two across it 1.28 each on average. These counts move charge from anions to cations, so they compare only between sites with like neighbours, and to about 0.03 electron. In our tests an imbalance of under 0.2 electron followed the gradient poorly.", "At Co, a coarser mesh of k-points may change the gradient by up to a quarter, or by 0.04 × 10²¹ V/m² where it is small.", "Where the asymmetry is near 1, Vzz's sign and axis say little."]}, "run_times": {"this_property": ["Our DFT code, r²SCAN+rVV10 single point with electric field gradients, 2 runs (9 atoms, spin-polarised, 800 eV cutoff): 4.5 min (1,024 k-points) and 5.3 min (2,000 k-points) on 16 vCPUs (AMD EPYC).", "Our DFT code, r²SCAN+rVV10 single point (9 atoms, 432 k-points, spin-polarised): 57 s on 16 vCPUs (AMD EPYC).", "Together these used 2.9 vCPU-hours."]}}